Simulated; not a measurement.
{"formula": "C16H20Cl2FeMnN6O2", "space_group": "P-1", "property": "surface energy and band edges", "of": {"face": "(1 0 -1)", "termination": "3 H, with H at 0.10 Å beneath it as cut"}, "method": {"name": "r²SCAN+rVV10 on a slab, with HSE06 for the band edges that are marked so", "program": "dft", "known_error": "Magnets with a gap are untested, and on ten faces of other crystals ionisation energies were on average 0.8 eV too low in r²SCAN and 0.4 eV off in HSE06, and up to 1.7 and 1.1 too low."}, "notes": ["The slab was started in the crystal's magnetic order, and no other was tried at the face.", "The band edges are the crystal's own, and leave out the face's states in the gap.", "Layers, chains or molecules can stay where they began, with forces under the limit, so the outer atoms' moves are unsure.", "The moments are sizes, for each element's outermost atoms, however deep those lie. Each is within a sphere whose radius is about 0.4 of its atom's shortest bond, so a change in that bond at the face changes the value by that alone.", "The cut breaks only long contacts, 2.4 H–Cl (2.06 Å) per nm², for the two new faces together.", "The slab's atoms weren't shaken in DFT, so any distortion that orders the orbitals at the face may have been missed. In our tests with a U on six faces whose ions have a choice of orbitals, shaking lowered two surface energies, by 12 and 23%.", "The slab is bare and stoichiometric. A learned potential (PET-OMat) chose its cut, and r²SCAN+rVV10 relaxed it from the crystal's own positions, with its middle held. A reconstruction may have been missed.", "The remaining notes are on the crystal's structure and ground state.", "Without a U, the gap in r²SCAN+rVV10 of a compound with moments on an open d shell can be several times too narrow.", "r²SCAN+rVV10 can choose the wrong magnetic order, or give one to a crystal that really has none."], "caution": "Some of these results are doubtful; see the notes after them.", "values": {"surface_energy_J_per_m2": 0.16, "ionisation_energy_eV": 4.34, "electron_affinity_eV": 1.66, "ionisation_energy_hse06_eV": 5.47, "electron_affinity_hse06_eV": 0.78, "gap_at_face_eV": 2.59, "filled_surface_states_above_valence_top_eV": 0.1, "tensile_surface_stress_averaged_over_directions_N_per_m": 0.0, "outer_atoms_move_out_from_slab_middle_A": {"H": {"least": -0.03, "greatest": 0.12}}, "moment_within_spheres_of_topmost_atoms_μB": {"Mn": 4.26}, "their_moment_within_spheres_in_the_crystal_μB": {"Mn": 4.27}}, "structure": {"cell": {"a": 5.793, "b": 6.982, "c": 12.224, "alpha": 98.88, "beta": 101.3, "gamma": 103.2}, "sites": [["Mn", "1a", 0, 0, 0], ["Fe", "1f", 0.5, 0, 0.5], ["C", "2i", 0.023, 0.3718, 0.8701], ["C", "2i", 0.2726, 0.1827, 0.478], ["C", "2i", 0.3069, 0.707, 0.4783], ["C", "2i", 0.3445, 0.7952, 0.1594], ["C", "2i", 0.3505, 0.133, 0.3764], ["C", "2i", 0.389, 0.8001, 0.5966], ["C", "2i", 0.4748, 0.3642, 0.6871], ["C", "2i", 0.4837, 0.2808, 0.5682], ["O", "2i", 0.1202, 0.8695, 0.8493], ["N", "2i", 0.0966, 0.5529, 0.2088], ["N", "2i", 0.1226, 0.7792, 0.0971], ["N", "2i", 0.331, 0.6622, 0.2264], ["H", "2i", 0.0127, 0.7343, 0.8148], ["H", "2i", 0.0862, 0.1488, 0.4864], ["H", "2i", 0.1198, 0.6409, 0.4307], ["H", "2i", 0.2173, 0.429, 0.9064], ["H", "2i", 0.2318, 0.0574, 0.294], ["H", "2i", 0.2773, 0.8411, 0.8787], ["H", "2i", 0.2743, 0.8177, 0.6555], ["H", "2i", 0.3026, 0.2895, 0.7044], ["H", "2i", 0.5127, 0.8988, 0.1581], ["H", "2i", 0.5107, 0.4747, 0.2999], ["Cl", "2i", 0.4061, 0.2456, 0.076]], "relaxed_in": "r²SCAN+rVV10", "starting_structure": "a measured one from the Crystallography Open Database", "slab": {"atoms": 144, "thickness_A": 16.5, "surface_cell": {"a": 6.98, "b": 12.62, "gamma": 72.6}}}, "ground_state": {"method": "r²SCAN+rVV10", "program": "dft", "energy_above_hull_meV_per_atom": 219, "magnetic_order": "ferromagnetic", "kind_of_order_is_decided_in_this_method": false}, "notes_on_the_results": {"notes": ["The band edges in HSE06 rest on its gap for the crystal, of 4.69 eV. If this gap lies between the filled and the empty d levels of Fe, HSE06 may overstate it, since in pyrite it sets such levels over 1 eV farther apart than GW does (Zhang and Jiang, 2021, Front. Chem. 9, 747972).", "The remaining notes are on the crystal's structure and ground state.", "Its volume ends 6% smaller than in the measured structure from which it began. The calculation leaves out thermal and zero-point expansion.", "The magnetic order is undecided, since the lowest states are too close to rank with confidence."]}, "run_times": {"this_property": ["The learned potential PET-OMat, first guess at the structure, which DFT may not use (48 atoms): 24 s on 4 vCPUs (AMD EPYC).", "The learned potential PET-OMat, screening and relaxations of candidate slabs, 6 runs: from 11 s (at most 96 atoms) to 11 min (at most 200 atoms, 8 faces) on 16 vCPUs (AMD EPYC), summing to 42 min.", "r²SCAN+rVV10 relaxation in a fixed cell, 6 runs (spin-polarised, cell with vacuum): from 80 s (96 atoms, 6 k-points, 8 steps) to 6.1 min (240 atoms, 3 k-points, 12 steps) on 16 vCPUs (Intel Xeon), summing to 17 min.", "r²SCAN+rVV10 single point, 12 runs (spin-polarised): from 13 s (48 atoms, 32 k-points) to 9.2 min (240 atoms, 8 k-points, cell with vacuum) on 16 vCPUs (Intel Xeon), summing to 19 min.", "r²SCAN+rVV10 single point with band energies, 4 runs (spin-polarised): from 21 s (48 atoms, 24 k-points, bands at 1 k-point) to 8.9 min (240 atoms, 8 k-points, bands at 22 k-points, cell with vacuum) on 16 vCPUs (Intel Xeon), summing to 15 min.", "HSE06 single point with band energies (48 atoms, 24 k-points, bands at 2 k-points, spin-polarised): 52 s on 32 vCPUs (Intel Xeon).", "HSE06 single point, 3 runs (spin-polarised, cell with vacuum): from 2.1 min (96 atoms, 3 k-points) to 8.4 min (144 atoms, 3 k-points) on 16 vCPUs (Intel Xeon), summing to 13 min.", "Together these used 29 vCPU-hours.", "These runs were for 3 cuts of its faces together."]}}